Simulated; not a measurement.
{"subject": "A step of wet etching: the B–O bond of B(OH)₂–OSi(OH)₃, attacked in water by H₃PO₄, with 3 further water molecules", "context": "The cluster is a free molecule that stands for one site of borosilicate glass, with no lattice to hold it. The etchant is met in hot phosphoric acid. Clusters and etchants are crossed systematically, so this needn't be a workable etch, and one step's rate isn't a film's etch rate.", "cluster_smiles": "O[Si](O)(O)[O:2][B:1](O)O", "etchant_smiles": "[OH:3]P(O)(O)=O", "numbered_atoms": "1 is the centre, 2 leaves it, and 3 or an atom like it attacks. Protons on N, O, S and halogens are free to move, so the names are of the starting forms.", "total_charge": 0, "method": {"search": "A learned potential (OrbMol-v2), with a correction for the solvent that we fitted to DFT, searched at random for the complexes, intermediates and saddles, with protons passing directly or by way of the other molecules. It kept only paths on which the named etchant breaks the named bond, though a water may bind the centre too, and which leave the cluster's other bonds whole. So an attack by another of the molecules, on another bond or on a capping group may be faster. Most of that search ran on a quicker network that we taught to copy the potential, which then refined the lowest. All structures are closed shells, so no path by way of radicals, or of the solid's own electrons and holes, was searched.", "structures_and_vibrations": "B3LYP-D4 in PySCF, in a C-PCM continuum of water with SMD's radii (but at least 2 Å for metals), then converged the lowest candidates, followed each saddle downhill to both its ends by relaxations in short steps, and gave the vibrations, by differences of its forces. Its basis is def2-SVP on H to F, and def2-TZVP on heavier atoms without the main groups' f functions, with diffuse functions on N, chalcogens and halogens. Every structure, vibration and energy here is from DFT or beyond. ", "energies": "Final energies are single points by PySCF, in the def2-TZVPD basis with density fitting, in SMD's continuum of water at 25 °C, with SMD18's radii for Br and I and at least 2 Å for each metal. Elements past Kr have def2's scalar-relativistic core potentials, and there is no other relativity, no spin–orbit coupling and no counterpoise correction. The second continuum is C-PCM, with 1.2 times the van der Waals radii (1.32 Å for H, and at least 2.4 Å for metals) and no surface tensions. The values in a vacuum are on the same structures. There most ions with two or more negative charges don't bind their last electrons, which only the basis holds in. CCSD(T) is a composite estimate of its basis limit in a vacuum, with ωB97M-V's solvation energy added: Hartree–Fock in quadruple zeta, MP2's correlation extrapolated from triple and quadruple zeta (both by PySCF), and Psi4's DLPNO-CCSD(T) less its local MP2 in triple zeta, with its normal cut-offs, but for a tight one on pairs and looser ones on triples. The bases are jun-cc-pV(n+d)Z for H, B to F and Al to Cl, cc-pwCVnZ for the d block, and aug-cc-pwCVnZ less its highest diffuse shell for the heavier p block, with core potentials from Cu on. The d block's outer cores and the heavier p block's d shells are correlated, and other cores are frozen. On 14 small reactions of ours, the local approximation was 0.014 eV (0.6% of their mean size) from canonical CCSD(T) on average, and at most 0.04 eV (3%), and bound every complex a little too weakly.", "charges_and_bond_orders": "Charges, Wiberg's bond orders (both in intrinsic atomic orbitals) and frontier levels are ωB97M-V's in SMD. Atoms are numbered by their lines in that point's own structure, and angles are in degrees.", "free_energies": "A free energy adds to each method's energy the zero-point and thermal terms of a rigid rotor and harmonic oscillator, with Grimme's free-rotor entropy for soft modes, at 1 mol/L. Each state is the lowest arrangement that was found for it, with no symmetry number or entropy of conformers, so values are for one bond. Changes of conformer and of hydrogen bonds, the moves of protons away from an intermediate's centre or within the reactants' and products' complexes, and a metal's uptake of water are all taken to be fast.", "barriers_and_rates": "The barrier is the largest rise in free energy along the path, from the separate reactants, their complex, or any intermediate that is reached before that rise's top. B3LYP-D4, with estimated thermal terms, judges which minima off the path are so reached. But where such a minimum seemed deep enough to raise the barrier, and its way in lay within about 30 kJ/mol of that top, ωB97M-V at 25 °C settles it for all methods. Every method's barrier is along the path that is lowest by ωB97M-V, which needn't be its own lowest. Rates are Eyring's, with no tunnelling or recrossing. The continuum is that of pure water at 25 °C at every temperature, which is a rough stand-in for a hot or concentrated bath, and its own entropy is counted in the energy. Bringing molecules together costs a gas's entropy here, so a barrier from the separate reactants probably grows too fast with temperature, by roughly 15 kJ/mol in 100 K, and these rates give no reliable activation energy."}, "known_errors": "These calculations missed their check against measurements, in every method. On 31 measured rates of molecules in water, ωB97M-V's barriers are 13 kJ/mol (17%) off on average, which is over a hundredfold in rate. It orders 49 of 53 clearly different pairs of molecules' rates rightly, but its differences are about as far off as the measured ones are large. Against 19 etch rates of Si, Ge and their compounds, each taken as one site's barrier, it's 27 kJ/mol (30%) off, and orders only 16 of 21 clear pairs rightly, so it doesn't predict selectivities. Its 22 activation energies are 30 kJ/mol (51%) too low on average. No molecule tested an oxidation, fluoride's attack on Si, or any bond of Si or Ge but Si–O, and nothing tested HfO₂, ZrO₂, a low-k film or any III–V compound but AlN. For four reactions of fluoroborates, ωB97M-V's barriers are 16 kJ/mol (17%) off on average. In our own tests, three new searches in place of the one, with an earlier and less thorough way of following them up, moved 102 barriers by 4 kJ/mol (6%) on average, 13 of them by over 10, and by at most 26. Converging and vibrating the structures again in a triple-zeta basis on every atom moved 21 smaller cases' barriers by 1.2 kJ/mol (1.4%) on average, and by at most 4. The forces leave out the grid's response. Adding it, on a finer grid, moved 34 structures' free energies by 0.3 kJ/mol on average (0.4% of a typical barrier), and by at most 3.", "separate_reactants": {"about": "The zero of every level is the cluster alone at 1 mol/L, and the etchant together with its waters at 1 mol/L, each in the continuum.", "cluster": {"centre": "B2", "centre's_charge": 0.99, "centre's_neighbours": [{"atoms": "B2–O4", "group": "O(Si), which leaves", "length_ang": 1.375, "bond_order": 0.94, "charge": -0.89, "hydrogen_bonds_accepted": 0}, {"atoms": "B2–O1", "group": "OH", "length_ang": 1.367, "bond_order": 1.01, "charge": -0.75, "hydrogen_bonds_accepted": 0, "angle_from_the_leaving_atom": 121}, {"atoms": "B2–O3", "group": "OH", "length_ang": 1.369, "bond_order": 1.0, "charge": -0.75, "hydrogen_bonds_accepted": 0, "angle_from_the_leaving_atom": 119}], "highest_filled_eV": -11.565, "lowest_empty_eV": 0.49}, "etchant_with_its_waters": {"molecules": "H₃PO₄ + 3 H₂O", "highest_filled_eV": -11.023, "imaginary_modes_counted_as_real_per_cm": ["14i"]}}, "mechanism": "associative: the centre takes a new group, and the bond breaks afterwards", "lowest_path_found": [{"point": "the reactants' complex", "molecules": "BSiH₅O₆ + H₃PO₄ + 3 H₂O", "free_energy_at_25_C_kJ_per_mol": {"r²SCAN-D4": 7.8, "LC-ωPBE-D3(BJ)": 21.7, "CCSD(T)": 26.2}, "energy_without_thermal_terms_by_ωB97M-V_kJ_per_mol": -57.1, "centre": "B6", "centre's_charge": 0.96, "centre's_neighbours": [{"atoms": "B6–O5", "group": "O(Si), which leaves", "length_ang": 1.366, "bond_order": 0.96, "charge": -0.86, "hydrogen_bonds_accepted": 0}, {"atoms": "B6–O7", "group": "OH", "length_ang": 1.361, "bond_order": 1.04, "charge": -0.75, "hydrogen_bonds_accepted": 0, "angle_from_the_leaving_atom": 125}, {"atoms": "B6–O8", "group": "OH", "length_ang": 1.382, "bond_order": 0.97, "charge": -0.73, "hydrogen_bonds_accepted": 1, "angle_from_the_leaving_atom": 115}]}, {"point": "saddle 1", "what": "Between the two ends of its descents, B6–O13 forms.", "unstable_mode_per_cm": "209i", "that_mode_mostly_changes": ["B6–O13"], "free_energy_at_25_C_kJ_per_mol": {"r²SCAN-D4": 28.2, "LC-ωPBE-D3(BJ)": 38.3, "CCSD(T)": 47.0}, "energy_without_thermal_terms_by_ωB97M-V_kJ_per_mol": -34.1, "centre": "B6", "centre's_charge": 0.91, "centre's_neighbours": [{"atoms": "B6–O5", "group": "O(Si), which leaves", "length_ang": 1.4, "bond_order": 0.89, "charge": -0.87, "hydrogen_bonds_accepted": 0}, {"atoms": "B6–O7", "group": "OH", "length_ang": 1.402, "bond_order": 0.91, "charge": -0.73, "hydrogen_bonds_accepted": 1, "angle_from_the_leaving_atom": 118}, {"atoms": "B6–O8", "group": "OH", "length_ang": 1.399, "bond_order": 0.91, "charge": -0.73, "hydrogen_bonds_accepted": 1, "angle_from_the_leaving_atom": 116}, {"atoms": "B6–O13", "group": "O(P)", "length_ang": 1.972, "bond_order": 0.3, "charge": -0.96, "hydrogen_bonds_accepted": 0, "angle_from_the_leaving_atom": 100}]}, {"point": "intermediate 1", "what": "an adduct", "molecules": "BSiH₇PO₁₀⁻ + H₃O⁺ + 2 H₂O", "free_energy_at_25_C_kJ_per_mol": {"r²SCAN-D4": 18.1, "LC-ωPBE-D3(BJ)": 26.5, "CCSD(T)": 43.4}, "energy_without_thermal_terms_by_ωB97M-V_kJ_per_mol": -38.4, "centre": "B6", "centre's_charge": 0.88, "centre's_neighbours": [{"atoms": "B6–O5", "group": "O(Si), which leaves", "length_ang": 1.45, "bond_order": 0.8, "charge": -0.9, "hydrogen_bonds_accepted": 0}, {"atoms": "B6–O7", "group": "OH", "length_ang": 1.486, "bond_order": 0.74, "charge": -0.7, "hydrogen_bonds_accepted": 1, "angle_from_the_leaving_atom": 110}, {"atoms": "B6–O8", "group": "OH", "length_ang": 1.452, "bond_order": 0.81, "charge": -0.76, "hydrogen_bonds_accepted": 1, "angle_from_the_leaving_atom": 109}, {"atoms": "B6–O13", "group": "O(P)", "length_ang": 1.515, "bond_order": 0.68, "charge": -0.87, "hydrogen_bonds_accepted": 0, "angle_from_the_leaving_atom": 111}]}, {"point": "saddle 2", "what": "Between the two ends of its descents, B6–O5 breaks and H23 moves from O11 to O5.", "unstable_mode_per_cm": "852i", "that_mode_mostly_changes": ["O11–H23", "O5–H23"], "free_energy_at_25_C_kJ_per_mol": {"r²SCAN-D4": 40.7, "LC-ωPBE-D3(BJ)": 48.9, "CCSD(T)": 62.5}, "energy_without_thermal_terms_by_ωB97M-V_kJ_per_mol": -12.1, "centre": "B6", "centre's_charge": 0.88, "centre's_neighbours": [{"atoms": "B6–O5", "group": "OH(Si), which leaves", "length_ang": 1.576, "bond_order": 0.58, "charge": -0.84, "hydrogen_bonds_accepted": 0}, {"atoms": "B6–O7", "group": "OH", "length_ang": 1.414, "bond_order": 0.91, "charge": -0.8, "hydrogen_bonds_accepted": 0, "angle_from_the_leaving_atom": 111}, {"atoms": "B6–O8", "group": "OH", "length_ang": 1.428, "bond_order": 0.86, "charge": -0.78, "hydrogen_bonds_accepted": 0, "angle_from_the_leaving_atom": 107}, {"atoms": "B6–O13", "group": "O(P)", "length_ang": 1.534, "bond_order": 0.67, "charge": -0.86, "hydrogen_bonds_accepted": 0, "angle_from_the_leaving_atom": 103}], "other_changing_bonds": [{"atoms": "O5–H23", "length_ang": 1.205, "bond_order": 0.4}, {"atoms": "O11–H23", "length_ang": 1.215, "bond_order": 0.41}]}, {"point": "the products' complex", "molecules": "BH₄PO₆ + SiH₄O₄ + 3 H₂O", "free_energy_at_25_C_kJ_per_mol": {"r²SCAN-D4": 17.4, "LC-ωPBE-D3(BJ)": 27.6, "CCSD(T)": 30.9}, "energy_without_thermal_terms_by_ωB97M-V_kJ_per_mol": -46.0, "centre": "B6", "centre's_charge": 0.97, "centre's_neighbours": [{"atoms": "B6–O5", "group": "OH(Si), which leaves", "length_ang": 3.31, "bond_order": 0, "charge": -0.93, "hydrogen_bonds_accepted": 0}, {"atoms": "B6–O7", "group": "OH", "length_ang": 1.349, "bond_order": 1.08, "charge": -0.74, "hydrogen_bonds_accepted": 0}, {"atoms": "B6–O8", "group": "OH", "length_ang": 1.37, "bond_order": 0.99, "charge": -0.71, "hydrogen_bonds_accepted": 1}, {"atoms": "B6–O13", "group": "O(P)", "length_ang": 1.396, "bond_order": 0.87, "charge": -0.83, "hydrogen_bonds_accepted": 0}]}], "barrier": {"at_25_C_kJ_per_mol": {"ωB97M-V": 51.5, "PBE0-D3(BJ)": 45.8, "r²SCAN-D4": 40.7, "LC-ωPBE-D3(BJ)": 48.9, "CCSD(T)": 62.5, "ωB97M-V in C-PCM": 47.0}, "range_over_the_methods_kJ_per_mol": 21.8, "that_range_as_percent_of_ωB97M-V's_barrier": 42, "by_ωB97M-V_it_runs": "from the separate reactants to saddle 2", "its_parts_by_ωB97M-V_kJ_per_mol": {"energy_in_a_vacuum": -106.2, "the_continuum": 94.1, "zero_point_energy": 0.6, "thermal_enthalpy": -5.3, "minus_T_times_entropy": 68.3}, "the_same_rise_by_the_structures'_B3LYP-D4_kJ_per_mol": 48.6}, "rates": [{"celsius": 25, "barrier_by_ωB97M-V_kJ_per_mol": 51.5, "log10_of_the_rate_per_second_with_1_mol_per_L_of_etchant": {"ωB97M-V": 3.8, "PBE0-D3(BJ)": 4.8, "r²SCAN-D4": 5.7, "LC-ωPBE-D3(BJ)": 4.2, "CCSD(T)": 1.8, "ωB97M-V in C-PCM": 4.6}, "log10_of_the_dilute_rate_constant_from_the_separate_reactants_by_ωB97M-V_L_per_mol_s": 3.8}, {"celsius": 80, "barrier_by_ωB97M-V_kJ_per_mol": 63.7, "log10_of_the_rate_per_second_with_1_mol_per_L_of_etchant": {"ωB97M-V": 3.4, "PBE0-D3(BJ)": 4.3, "r²SCAN-D4": 5.0, "LC-ωPBE-D3(BJ)": 3.8, "CCSD(T)": 1.8, "ωB97M-V in C-PCM": 4.1}}, {"celsius": 160, "barrier_by_ωB97M-V_kJ_per_mol": 81.3, "log10_of_the_rate_per_second_with_1_mol_per_L_of_etchant": {"ωB97M-V": 3.2, "PBE0-D3(BJ)": 3.8, "r²SCAN-D4": 4.5, "LC-ωPBE-D3(BJ)": 3.5, "CCSD(T)": 1.8, "ωB97M-V in C-PCM": 3.7}}], "another_path": {"mechanism": "associative: the centre takes a new group, and the bond breaks afterwards", "points": ["the reactants' complex", "saddle 1", "intermediate 1", {"point": "saddle 3", "what": "Between the two ends of its descents, H23 moves from O11 to O5.", "unstable_mode_per_cm": "745i", "that_mode_mostly_changes": ["O11–H23", "O5–H23"], "free_energy_at_25_C_kJ_per_mol": {"ωB97M-V": 45.8, "r²SCAN-D4": 31.3, "LC-ωPBE-D3(BJ)": 41.8, "CCSD(T)": 56.4}, "note": "By ωB97M-V, with the thermal terms, it lies under a neighbouring minimum, and so is no barrier from that side.", "centre": "B6", "centre's_charge": 0.89, "centre's_neighbours": [{"atoms": "B6–O5", "group": "OH(Si), which leaves", "length_ang": 1.556, "bond_order": 0.6, "charge": -0.81, "hydrogen_bonds_accepted": 0}, {"atoms": "B6–O7", "group": "OH", "length_ang": 1.426, "bond_order": 0.87, "charge": -0.78, "hydrogen_bonds_accepted": 0, "angle_from_the_leaving_atom": 105}, {"atoms": "B6–O8", "group": "OH", "length_ang": 1.432, "bond_order": 0.86, "charge": -0.75, "hydrogen_bonds_accepted": 1, "angle_from_the_leaving_atom": 111}, {"atoms": "B6–O13", "group": "O(P)", "length_ang": 1.517, "bond_order": 0.69, "charge": -0.86, "hydrogen_bonds_accepted": 0, "angle_from_the_leaving_atom": 104}], "other_changing_bonds": [{"atoms": "O5–H23", "length_ang": 1.172, "bond_order": 0.44}, {"atoms": "O11–H23", "length_ang": 1.255, "bond_order": 0.37}]}, {"point": "intermediate 2", "what": "an adduct", "molecules": "BSiH₈PO₁₀ + 3 H₂O", "free_energy_at_25_C_kJ_per_mol": {"ωB97M-V": 52.1, "r²SCAN-D4": 42.2, "LC-ωPBE-D3(BJ)": 49.3, "CCSD(T)": 60.1}, "energy_without_thermal_terms_by_ωB97M-V_kJ_per_mol": -19.6, "centre": "B6", "centre's_charge": 0.89, "centre's_neighbours": [{"atoms": "B6–O5", "group": "OH(Si), which leaves", "length_ang": 1.618, "bond_order": 0.54, "charge": -0.78, "hydrogen_bonds_accepted": 0}, {"atoms": "B6–O7", "group": "OH", "length_ang": 1.434, "bond_order": 0.85, "charge": -0.75, "hydrogen_bonds_accepted": 1, "angle_from_the_leaving_atom": 107}, {"atoms": "B6–O8", "group": "OH", "length_ang": 1.427, "bond_order": 0.87, "charge": -0.75, "hydrogen_bonds_accepted": 1, "angle_from_the_leaving_atom": 106}, {"atoms": "B6–O13", "group": "O(P)", "length_ang": 1.462, "bond_order": 0.76, "charge": -0.84, "hydrogen_bonds_accepted": 0, "angle_from_the_leaving_atom": 106}]}, {"point": "saddle 4", "what": "Between the two ends of its descents, B6–O5 breaks.", "unstable_mode_per_cm": "154i", "that_mode_mostly_changes": ["O5–B6"], "free_energy_at_25_C_kJ_per_mol": {"ωB97M-V": 52.5, "r²SCAN-D4": 43.8, "LC-ωPBE-D3(BJ)": 54.4, "CCSD(T)": 62.5}, "energy_without_thermal_terms_by_ωB97M-V_kJ_per_mol": -24.4, "centre": "B6", "centre's_charge": 0.91, "centre's_neighbours": [{"atoms": "B6–O5", "group": "OH(Si), which leaves", "length_ang": 1.835, "bond_order": 0.35, "charge": -0.81, "hydrogen_bonds_accepted": 0}, {"atoms": "B6–O7", "group": "OH", "length_ang": 1.402, "bond_order": 0.92, "charge": -0.73, "hydrogen_bonds_accepted": 1, "angle_from_the_leaving_atom": 103}, {"atoms": "B6–O8", "group": "OH", "length_ang": 1.397, "bond_order": 0.93, "charge": -0.75, "hydrogen_bonds_accepted": 0, "angle_from_the_leaving_atom": 103}, {"atoms": "B6–O13", "group": "O(P)", "length_ang": 1.441, "bond_order": 0.8, "charge": -0.84, "hydrogen_bonds_accepted": 0, "angle_from_the_leaving_atom": 100}]}, "the products' complex"], "barrier_at_25_C_kJ_per_mol": {"ωB97M-V": 52.5, "PBE0-D3(BJ)": 49.1, "r²SCAN-D4": 43.8, "LC-ωPBE-D3(BJ)": 54.4, "CCSD(T)": 62.5, "ωB97M-V in C-PCM": 48.2}}, "net_reaction": {"about": "That bond's reaction with the neutral reagent, between separate molecules in the continuum with no explicit water, each at 1 mol/L but for water, which is pure. Against eight measured equilibria, ωB97M-V's net reactions are 28 kJ/mol (109%) too favourable for the four in which HF replaces a borate's OH, and 6 (47%) off on average for the rest.", "smiles": "O=P(O)(O)O + OB(O)O[Si](O)(O)O >> O=P(O)(O)OB(O)O + O[Si](O)(O)O", "free_energy_at_25_C_kJ_per_mol": {"ωB97M-V": 6.8, "r²SCAN-D4": 7.4, "LC-ωPBE-D3(BJ)": 7.4, "CCSD(T)": 6.7}, "energy_without_thermal_terms_by_ωB97M-V_kJ_per_mol": 6.8}, "starts_in_the_search": 9889, "series": ["B–OSi(OH)₃, with OH or F on the centre, in which what changes is the number of F groups on the centre", "B(OH)₂ bound to a bridge, in which what changes is the group that leaves", "B(OH)₂–OSi(OH)₃ with each etchant"], "structures_ang": {"the separate cluster": ["O 2.422 1.452 0.560", "B 1.533 0.458 0.258", "O 1.956 -0.838 0.142", "O 0.203 0.745 0.060", "Si -1.135 -0.137 -0.262", "O -1.400 -1.011 1.094", "O -0.992 -1.056 -1.603", "O -2.360 0.864 -0.652", "H 2.009 2.328 0.617", "H 2.907 -0.954 0.293", "H -2.158 -1.614 1.121", "H -0.351 -1.783 -1.606", "H -2.633 1.546 -0.021"], "the reactants' complex": ["O -1.663 0.759 -1.225", "Si -1.758 1.499 0.233", "O -1.000 2.941 0.260", "O -3.356 1.711 0.465", "O -1.093 0.566 1.385", "B -0.756 -0.615 1.982", "O -1.143 -1.849 1.559", "O 0.048 -0.506 3.101", "O 1.908 -1.469 -0.029", "P 1.449 -1.161 -1.476", "O 0.452 -2.290 -1.901", "O 2.746 -1.461 -2.337", "O 0.915 0.219 -1.690", "O -1.993 -1.935 -1.051", "O 2.373 0.380 1.622", "O 1.629 2.349 -0.138", "H -2.132 -0.977 -1.242", "H -0.016 2.899 0.156", "H -3.670 2.128 1.281", "H -0.508 -2.191 -1.590", "H 0.275 -1.366 3.487", "H 2.113 -0.682 0.630", "H 2.265 2.978 -0.510", "H 2.651 -1.305 -3.293", "H -2.736 -2.419 -1.443", "H -1.585 -1.885 0.681", "H 1.671 0.262 2.292", "H 2.144 1.206 1.130", "H -0.731 0.568 -1.520", "H 1.502 1.645 -0.820"], "saddle 1": ["O -2.327 0.728 0.370", "Si -1.696 0.962 -1.117", "O -2.861 1.357 -2.194", "O -0.661 2.245 -1.096", "O -0.849 -0.305 -1.642", "B 0.111 -1.225 -1.204", "O 1.315 -1.311 -1.917", "O -0.389 -2.416 -0.668", "O 1.838 1.729 -0.355", "P 1.697 0.669 0.810", "O 3.139 0.128 1.032", "O 1.389 1.419 2.143", "O 0.665 -0.364 0.481", "O -2.262 -1.765 1.249", "O -1.071 2.084 2.428", "O 3.663 -1.794 -0.580", "H -2.355 -0.211 0.729", "H -3.700 0.872 -2.178", "H -0.991 3.127 -0.864", "H 2.827 -1.763 -1.108", "H 0.301 -3.067 -0.472", "H 0.950 2.026 -0.705", "H 1.515 -0.491 -2.394", "H 0.404 1.688 2.276", "H -1.613 -2.142 0.609", "H -3.087 -2.250 1.094", "H -1.437 1.771 3.270", "H -1.578 1.605 1.727", "H 3.404 -0.651 0.413", "H 3.659 -2.656 -0.135"], "intermediate 1": ["O -2.416 0.547 0.601", "Si -1.852 0.772 -0.915", "O -3.151 0.828 -1.907", "O -1.042 2.218 -0.939", "O -0.799 -0.342 -1.395", "B 0.292 -1.062 -0.767", "O 1.405 -1.241 -1.734", "O -0.209 -2.324 -0.255", "O 1.551 2.003 -0.484", "P 1.834 0.904 0.613", "O 3.283 0.535 0.556", "O 1.495 1.489 2.022", "O 0.851 -0.271 0.397", "O -2.338 -1.972 1.374", "O -0.991 1.795 2.594", "O 3.680 -1.515 -0.872", "H -2.484 -0.400 0.929", "H -3.011 0.978 -2.854", "H -1.493 3.030 -0.660", "H 2.676 -1.504 -1.301", "H 0.498 -2.859 0.133", "H 0.582 2.186 -0.659", "H 1.144 -1.775 -2.499", "H 0.500 1.628 2.234", "H -1.564 -2.216 0.798", "H -3.074 -2.521 1.064", "H -1.247 2.730 2.598", "H -1.543 1.374 1.890", "H 3.643 -0.700 -0.232", "H 3.779 -2.317 -0.328"], "saddle 2": ["O -0.699 -3.268 -1.691", "Si -0.071 -2.293 -0.551", "O 1.541 -1.996 -0.751", "O -0.276 -3.052 0.859", "O -0.874 -0.832 -0.509", "B -0.571 0.290 -1.573", "O -1.764 0.894 -2.031", "O 0.218 -0.312 -2.601", "O -0.292 3.086 0.896", "P 0.233 1.634 0.710", "O -0.676 0.602 1.390", "O 1.654 1.695 1.324", "O 0.313 1.267 -0.789", "O 2.776 -0.620 1.342", "O 0.587 -1.524 2.904", "O -2.569 3.158 -0.355", "H -0.714 -2.956 -2.609", "H 1.746 -1.476 -1.548", "H 0.033 -2.572 1.679", "H -2.114 1.587 -1.441", "H -0.224 -0.276 -3.460", "H -1.197 3.225 0.453", "H -0.895 -0.236 0.537", "H 2.157 0.798 1.333", "H 2.469 -1.130 0.556", "H 3.744 -0.670 1.349", "H 0.072 -0.726 2.675", "H 1.486 -1.301 2.584", "H -2.747 3.941 -0.902", "H -3.347 3.063 0.219"], "the products' complex": ["O -0.279 -3.841 -1.452", "Si 0.030 -2.626 -0.403", "O 1.366 -1.841 -0.962", "O 0.392 -3.240 1.060", "O -1.259 -1.623 -0.367", "B -0.120 1.070 -1.920", "O -1.301 1.614 -2.279", "O 0.544 0.179 -2.722", "O -0.234 3.014 1.031", "P 0.217 1.535 0.800", "O -0.780 0.514 1.236", "O 1.589 1.479 1.519", "O 0.555 1.363 -0.733", "O 2.912 -0.622 0.976", "O 0.090 -1.424 3.028", "O -2.300 3.493 -0.517", "H -1.034 -4.425 -1.282", "H 1.216 -1.192 -1.683", "H 0.300 -2.629 1.840", "H -1.682 2.282 -1.662", "H 0.086 -0.023 -3.553", "H -1.060 3.272 0.512", "H -1.184 -0.831 0.221", "H 2.153 0.630 1.321", "H 2.419 -1.079 0.251", "H 3.784 -0.412 0.607", "H -0.612 -1.651 3.655", "H -0.265 -0.671 2.502", "H -2.370 4.390 -0.883", "H -3.175 3.295 -0.142"], "saddle 3": ["O -0.557 -2.974 0.690", "Si -0.201 -2.199 -0.679", "O -0.904 -3.044 -1.875", "O 1.432 -2.069 -0.814", "O -0.838 -0.651 -0.600", "B -0.379 0.487 -1.558", "O 0.308 -0.174 -2.620", "O -1.482 1.331 -1.909", "O 0.081 3.126 1.003", "P 0.463 1.637 0.791", "O -0.568 0.667 1.381", "O 1.855 1.507 1.455", "O 0.572 1.324 -0.725", "O 2.610 -0.914 1.556", "O 0.255 -1.577 2.857", "O -1.827 3.694 -0.598", "H -0.286 -2.562 1.552", "H -0.815 -2.724 -2.786", "H 1.729 -1.507 -1.552", "H 0.386 0.372 -3.414", "H -2.126 0.889 -2.481", "H -0.713 3.427 0.409", "H -0.845 -0.124 0.447", "H 2.215 0.526 1.494", "H 1.937 -1.269 2.180", "H 2.360 -1.317 0.697", "H -0.118 -0.699 2.628", "H -0.023 -1.768 3.766", "H -2.693 3.726 -0.161", "H -1.829 2.860 -1.135"], "intermediate 2": ["O -0.596 -3.669 -1.254", "Si 0.207 -2.431 -0.568", "O 1.658 -2.260 -1.270", "O 0.240 -2.694 1.025", "O -0.612 -0.995 -0.908", "B 0.051 0.413 -1.350", "O 1.037 0.114 -2.347", "O -1.033 1.266 -1.719", "O 0.527 3.173 0.921", "P 0.340 1.633 1.146", "O -1.014 1.251 1.640", "O 1.491 1.340 2.171", "O 0.761 0.907 -0.171", "O -2.633 -0.468 0.457", "O 1.625 -1.210 2.837", "O -0.606 3.917 -1.283", "H -1.242 -4.172 -0.735", "H 1.731 -1.427 -1.801", "H 0.747 -2.117 1.650", "H 0.645 -0.025 -3.222", "H -1.495 0.973 -2.518", "H 0.098 3.535 0.068", "H -1.512 -0.834 -0.376", "H 1.551 0.380 2.464", "H -2.129 0.197 1.004", "H -2.873 -1.187 1.063", "H 1.263 -1.380 3.723", "H 2.547 -1.516 2.877", "H 0.025 4.287 -1.920", "H -0.799 3.000 -1.603"], "saddle 4": ["O -0.651 -3.071 -1.981", "Si -0.104 -2.233 -0.703", "O 1.506 -2.000 -0.886", "O -0.380 -3.013 0.684", "O -0.877 -0.747 -0.659", "B -0.259 0.674 -1.643", "O -1.426 1.410 -1.892", "O 0.460 0.055 -2.669", "O 0.156 3.161 0.959", "P 0.462 1.637 0.837", "O -0.575 0.745 1.457", "O 1.879 1.519 1.466", "O 0.625 1.289 -0.686", "O 2.651 -0.920 1.554", "O 0.243 -1.499 2.813", "O -1.846 3.766 -0.535", "H -1.600 -3.243 -2.075", "H 1.749 -1.403 -1.617", "H -0.179 -2.548 1.542", "H -1.981 1.057 -2.603", "H -0.072 -0.157 -3.449", "H -0.664 3.464 0.418", "H -0.998 -0.338 0.249", "H 2.240 0.550 1.501", "H 1.954 -1.263 2.157", "H 2.419 -1.306 0.684", "H -0.080 -1.656 3.713", "H -0.124 -0.630 2.522", "H -2.694 3.746 -0.063", "H -1.836 2.953 -1.095"]}, "run_times": ["search by a learned potential (OrbMol-v2) plus a model of solvation (30 atoms): 1,026 s on 32 vCPUs (AMD EPYC).", "convergence of saddles, with the descents to their ends, by B3LYP-D4 in C-PCM water, in PySCF, 4 runs (30 atoms): 828 to 1,553 s each on 16 vCPUs (AMD EPYC).", "relaxation of the lowest candidates by B3LYP-D4 in C-PCM water, in PySCF, 4 runs (30 atoms): 553 to 691 s each on 16 vCPUs (AMD EPYC).", "vibrations by B3LYP-D4 in C-PCM water, in PySCF, 8 runs (30 atoms): 768 to 1,299 s each on 32 vCPUs (AMD EPYC, Intel Xeon).", "search by a learned potential (OrbMol-v2) plus a model of solvation, 3 runs (12 to 17 atoms): 113 to 428 s each on 16 vCPUs (AMD EPYC, Intel Xeon).", "relaxation of the lowest candidates by B3LYP-D4 in C-PCM water, in PySCF, 5 runs (8 to 17 atoms): 57 to 276 s each on 4 vCPUs (AMD EPYC).", "vibrations by B3LYP-D4 in C-PCM water, in PySCF, 2 runs (13 to 17 atoms): 165 to 212 s each on 16 vCPUs (AMD EPYC).", "search by a learned potential (OrbMol-v2) plus a model of solvation, 2 runs (8 to 9 atoms): 161 to 208 s each on 4 vCPUs (AMD EPYC).", "vibrations by B3LYP-D4 in C-PCM water, in PySCF, 3 runs (8 to 12 atoms): 62 to 234 s each on 4 vCPUs (AMD EPYC).", "def2-TZVPD single points in PySCF, in four functionals in SMD water, and in ωB97M-V also in C-PCM and a vacuum, 8 runs (30 atoms): 796 to 1,085 s each on 8 vCPUs (AMD EPYC, Intel Xeon).", "def2-TZVPD single points in PySCF, in four functionals in SMD water, and in ωB97M-V also in C-PCM and a vacuum, 5 runs (8 to 17 atoms): 118 to 234 s each on 4 vCPUs (AMD EPYC, Intel Xeon)."]}